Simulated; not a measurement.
{"formula": "Ni17S18", "space_group": "R-3m", "property": "magnetic moments under pressure", "method": {"name": "r²SCAN, from cells of slightly less and more volume with the shape and atoms relaxed, at 0 K", "program": "dft", "known_error": "In our tests of r²SCAN on three strongly magnetic metals, the net moment's fall with pressure was within 12% of the measured one in two of them, but three times too small in YFe₂, and in 29 crystals whose d ln m/d ln V was 1 or more, another meta-GGA found no magnetic order in half, and typically differed by a factor of two in the rest."}, "notes": ["The remaining notes are on the crystal's structure and ground state.", "Without a U, r²SCAN can turn an insulating sulfide or selenide with moments into a metal, as r²SCAN did GaV₄S₈ in our tests, though most such metals had no gap in HSE06 either.", "r²SCAN can give a metal moments that are too large, or that the real one lacks, and can choose the wrong order."], "structure": {"cell": {"a": 10.344, "c": 16.072}, "sites": [["Ni", "3a", 0, 0, 0], ["Ni", "6c", 0, 0, 0.172], ["Ni", "6c", 0, 0, 0.3455], ["Ni", "18f", 0.3293, 0, 0], ["Ni", "18g", 0.3275, 0, 0.5], ["S", "18h", 0.1095, 0.8905, 0.914], ["S", "18h", 0.1116, 0.8884, 0.2524], ["S", "18h", 0.1133, 0.8867, 0.5857]], "relaxed_in": "r²SCAN", "starting_structure": "a calculated one from the Materials Project"}, "values": {"log_moment_slope_with_log_volume": 1.06, "hydrostatic_bulk_modulus_GPa": 108}, "ground_state": {"method": "r²SCAN", "program": "dft", "energy_above_hull_meV_per_atom": 22, "magnetic_order": "ferrimagnetic"}, "notes_on_the_results": {"notes": ["With 2% less and more volume (steps of 0.02 in ln V), and the shape and atoms relaxed, in the same magnetic order, the pressure changes by +2.25 and −2.07 GPa, which is a bulk modulus of 108 GPa. Each 1% of volume changes a by 0.30% and c by 0.41%.", "The integral of the spin density's size, which is 0.65 μB per atom, changes by −2.21% when squeezed and by +2.05% when stretched, so d ln m/d ln V is 1.06. The net moment changes by +0.050 and −0.049 μB per formula unit.", "The remaining notes are on the crystal's structure and ground state.", "The ground state's Fermi level lies about 0.3 eV below a gap of about 0.4 eV, with 2 holes between them for every 35 atoms."]}, "run_times": {"this_property": ["r²SCAN relaxation in a fixed cell, 5 runs (35 atoms, 243 k-points, spin-polarised): from 64 s to 2.5 min (both of those: 3 steps) on 16 vCPUs, summing to 9.6 min."]}}